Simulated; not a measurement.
{"material": "amorphous SiO₂/largely crystalline HfO₂ with an oxide layer of 75% Ge and 25% Ba", "family": "dipole layers between amorphous silica and largely crystalline hafnia", "design": {"dopant": "Ba", "codopant": "Ge", "share": 75}, "added_cations_1e14_per_cm2": {"Ba": 1.81, "Ge": 5.44}, "method": "Learned potentials made this structure. NEP89 quenched the two films, and PET-MAD relaxed them, and then, with every mass set to 25 u, melted the middle of the stack at 5000 K, held it at 3200 K for 4.5 ps, cooled it to 1400 K in 9 ps and then to 100 K, and relaxed it. r²SCAN at 500 eV (PAW, Γ point, dipole correction) then relaxed it for up to 12 steps, towards 0.12 eV/Å. Atoms tagged 0 stayed where the potentials put them, and those tagged 2 moved as one body. The undoped stacks' and crystalline oxides' values were calculated beforehand in the DFT code, with the same PAW files. A threshold shift is the vacuum step of a blank, which is the same stack with a layer of HfO₂, less this stack's.", "check_against_measurements": "This method missed its check: for six elements, differences between mean shifts were 0.32 V off, where 0.25 was allowed and predicting no change gives 0.44. That supports a large change's direction, and not its size. The other quantities are unchecked. No measured shift was compared for Ba. No measured shift was compared for Ge.", "limits": "There is no silicon channel, gate metal or fixed charge, and the layer was put at the interface by hand. The potentials have no explicit long-range electrostatics. PET-MAD's energies favour large dipoles more than r²SCAN's do, so it probably exaggerates differences between layers. The slab's free faces can set its gap. The melt's height is fixed by an assumed volume for each oxide, which the added thickness mostly repeats.", "note": "This is one small glass. Its step scatters from glass to glass by 0.6 to 1.2 V, depending on the layer, so only the mean of many is a prediction. A state's shares are as the DFT code divides it among the atoms, and another division would give other shares.", "zero_of_the_shifts": "The blank only adds HfO₂ to HfO₂, which should shift nothing, yet its vacuum step lies 0.26 ± 0.05 V from that of the stack with no layer, for an unknown cause. So the zero of these shifts is unsure by about that much, and those from the blank were mostly more negative than the measured ones.", "threshold_shift_of_all_cells_V": {"mean": -0.513, "standard_error": 0.077, "cells": 126, "mean_from_the_stack_with_no_layer": -0.243}, "r2SCAN": {"vacuum_step_hafnia_less_silica_eV": -1.615, "slab_gap_eV": 4.1, "highest_filled_state_shares": {"O": 0.95, "Si": 0.04, "Hf": 0.0, "Ge": 0.0, "Ba": 0.02}, "lowest_empty_state_shares": {"O": 0.61, "Si": 0.01, "Hf": 0.12, "Ge": 0.24, "Ba": 0.02}, "threshold_shift_V": 0.639, "largest_force_left_eV_per_angstrom": 0.081, "dopants": {"Ba": {"effective_coordination_number": 5.51, "oxygen_bond_angstrom": 2.746, "share_of_its_oxygens_on_Si": 0.23, "share_of_its_oxygens_on_Hf": 0.54}, "Ge": {"effective_coordination_number": 3.96, "oxygen_bond_angstrom": 1.758, "share_of_its_oxygens_on_Si": 0.17, "share_of_its_oxygens_on_Hf": 0.5}}, "Si_O_Si_bridges": 46, "oxygens_on_one_Si": 4, "O_O_bonds": 0}, "structure_from_the_learned_potentials": {"cell_angstrom": [10.5, 10.5, 30.0], "elements": "O O O O O O Si O Si Si Si O O O O O Si Si Si O O O O O O Si Si Si O O O Si O O O O Si O O O O Si O O O O Si Si O O Si Si O O Si O O O O O Si Si Si Si O O O Si O O O Si O O Hf O O Hf O Hf O O O Hf O Hf O O O O Hf O Hf Hf Hf Hf O O O O O O Hf O O O Hf O Hf O O O O Hf O O Hf Hf O O O Hf O O Hf O Hf O O O Hf Hf O O O Hf Hf O O O O Hf O O O O O O Ge Ge O Ge O Ba O Ba O O O Ge Ge Ge O O O O", "tags": "1011100110110100010100100110001000010111100100001000111100111110010101012111221222212211122121112112112221111211222212122112211221112212211122211111111111111111111111", "positions_angstrom": [[8.141, 2.669, 10.119], [5.072, 6.774, 6.777], [2.699, 6.189, 13.19], [9.706, 5.279, 10.281], [0.74, 8.438, 12.498], [7.881, 7.636, 6.439], [1.552, 8.604, 6.782], [5.696, 8.548, 10.85], [3.057, 5.542, 9.994], [4.148, 9.952, 6.614], [8.116, 9.931, 11.567], [7.272, 6.295, 10.744], [2.979, 3.093, 6.684], [3.892, 2.216, 12.537], [3.766, 5.393, 8.506], [9.77, 1.144, 8.871], [4.413, 2.364, 6.915], [5.519, 8.948, 12.413], [8.202, 1.289, 9.275], [4.754, 4.741, 12.821], [1.189, 4.68, 8.266], [5.832, 3.13, 6.607], [1.824, 0.365, 12.391], [2.469, 7.542, 7.646], [9.342, 5.638, 5.718], [10.245, 7.594, 13.483], [3.406, 0.685, 12.141], [9.357, 4.074, 6.165], [6.7, 7.83, 8.631], [0.802, 9.751, 7.645], [3.985, 6.475, 10.961], [0.252, 5.694, 9.127], [4.373, 0.968, 6.067], [9.897, 6.681, 8.126], [2.63, 5.498, 6.183], [8.348, 8.525, 10.749], [3.447, 0.871, 9.068], [7.278, 1.903, 12.625], [9.451, 8.784, 14.291], [5.791, 3.313, 10.964], [8.071, 4.328, 12.122], [7.42, 2.819, 6.887], [1.883, 1.278, 8.885], [3.199, 4.059, 10.716], [0.444, 3.66, 6.077], [4.423, 2.023, 8.504], [1.805, 4.212, 6.809], [0.62, 0.262, 8.885], [6.997, 9.602, 12.74], [3.784, 10.035, 8.207], [9.432, 7.019, 6.586], [6.34, 7.835, 7.053], [4.386, 10.063, 12.817], [1.566, 6.223, 10.012], [6.988, 7.792, 10.199], [0.475, 6.66, 14.612], [8.34, 2.939, 5.479], [7.462, 1.465, 7.82], [2.169, 9.418, 15.865], [3.759, 0.553, 10.587], [4.393, 3.562, 11.706], [8.623, 5.674, 11.436], [4.188, 6.276, 12.559], [3.541, 6.37, 7.232], [8.438, 3.956, 7.563], [7.519, 0.24, 10.269], [2.795, 9.296, 5.909], [7.335, 3.004, 11.486], [5.598, 9.187, 6.489], [9.571, 10.469, 12.082], [0.24, 7.899, 6.042], [0.604, 9.909, 11.822], [7.799, 3.058, 22.503], [3.786, 1.114, 17.557], [2.36, 6.476, 20.404], [6.137, 6.203, 19.277], [7.799, 10.059, 22.503], [3.961, 1.304, 23.0], [8.876, 6.867, 18.72], [1.295, 6.553, 24.095], [7.843, 1.306, 24.46], [10.327, 6.555, 22.701], [10.326, 3.055, 22.703], [7.878, 2.899, 20.294], [2.59, 4.804, 24.471], [1.296, 3.053, 24.096], [1.189, 2.636, 17.622], [6.403, 0.174, 18.31], [8.995, 1.283, 20.945], [7.842, 4.806, 24.458], [6.55, 3.053, 24.09], [3.808, 7.99, 20.892], [9.213, 4.804, 22.988], [2.208, 3.174, 20.458], [4.789, 4.724, 18.724], [7.733, 10.18, 20.365], [0.149, 1.304, 24.516], [3.064, 6.717, 15.869], [1.852, 4.29, 15.469], [5.403, 1.303, 24.521], [3.954, 8.739, 17.498], [6.581, 8.49, 20.295], [1.296, 10.053, 24.096], [0.149, 4.805, 24.517], [2.549, 6.557, 22.514], [3.466, 3.127, 18.891], [10.344, 8.48, 19.041], [8.528, 4.811, 20.766], [4.915, 1.432, 19.296], [10.325, 10.053, 22.704], [7.739, 10.426, 15.73], [3.63, 1.492, 20.907], [5.074, 10.054, 22.708], [6.55, 6.553, 24.089], [2.59, 1.307, 24.472], [5.402, 8.303, 24.521], [4.903, 8.085, 19.212], [9.213, 1.304, 22.988], [1.177, 1.448, 20.171], [2.548, 3.058, 22.512], [7.8, 6.558, 22.503], [7.732, 6.682, 20.411], [1.269, 8.258, 20.502], [2.59, 8.306, 24.47], [3.962, 8.303, 22.998], [9.07, 8.306, 20.831], [10.482, 1.214, 18.359], [5.403, 4.804, 24.521], [7.842, 8.305, 24.457], [1.214, 9.976, 18.647], [2.334, 10.168, 20.374], [2.915, 2.926, 16.651], [0.148, 8.302, 24.518], [5.074, 3.054, 22.708], [3.606, 6.459, 18.789], [6.55, 10.052, 24.09], [9.213, 8.304, 22.987], [9.121, 10.115, 18.894], [6.49, 1.236, 20.601], [1.191, 7.313, 17.903], [5.074, 6.553, 22.706], [3.961, 4.803, 22.999], [2.548, 10.06, 22.514], [3.726, 4.81, 20.85], [9.282, 6.632, 12.592], [1.181, 4.86, 20.053], [5.193, 10.207, 15.622], [9.398, 8.405, 16.896], [6.464, 9.853, 16.78], [2.485, 7.98, 16.908], [3.208, 1.521, 15.218], [2.042, 5.86, 14.756], [8.115, 5.719, 16.279], [10.27, 4.771, 17.458], [0.746, 9.835, 10.216], [6.031, 2.175, 14.617], [6.605, 8.142, 17.264], [5.085, 7.522, 13.125], [6.13, 3.293, 19.247], [8.096, 7.17, 17.094], [9.384, 9.762, 15.743], [3.515, 0.024, 16.175], [9.074, 2.654, 18.7], [4.16, 10.025, 19.613], [10.299, 0.552, 16.394], [4.548, 4.115, 16.838]]}, "structure_after_r2SCAN": {"cell_angstrom": [10.5, 10.5, 30.0], "elements": "O O O O O O Si O Si Si Si O O O O O Si Si Si O O O O O O Si Si Si O O O Si O O O O Si O O O O Si O O O O Si Si O O Si Si O O Si O O O O O Si Si Si Si O O O Si O O O Si O O Hf O O Hf O Hf O O O Hf O Hf O O O O Hf O Hf Hf Hf Hf O O O O O O Hf O O O Hf O Hf O O O O Hf O O Hf Hf O O O Hf O O Hf O Hf O O O Hf Hf O O O Hf Hf O O O O Hf O O O O O O Ge Ge O Ge O Ba O Ba O O O Ge Ge Ge O O O O", "tags": "1011100110110100010100100110001000010111100100001000111100111110010101012111221222212211122121112112112221111211222212122112211221112212211122211111111111111111111111", "positions_angstrom": [[8.112, 2.658, 10.118], [5.072, 6.774, 6.777], [2.627, 6.081, 13.216], [9.69, 5.226, 10.245], [0.652, 8.4, 12.506], [7.881, 7.636, 6.439], [1.552, 8.604, 6.782], [5.637, 8.487, 10.854], [3.045, 5.515, 9.995], [4.148, 9.952, 6.614], [8.043, 9.941, 11.586], [7.247, 6.243, 10.684], [2.979, 3.093, 6.684], [3.813, 2.18, 12.562], [3.766, 5.393, 8.506], [9.77, 1.144, 8.871], [4.413, 2.364, 6.915], [5.442, 8.897, 12.411], [8.202, 1.289, 9.275], [4.712, 4.7, 12.824], [1.189, 4.68, 8.266], [5.832, 3.13, 6.607], [1.758, 0.322, 12.382], [2.469, 7.542, 7.646], [9.342, 5.638, 5.718], [10.16, 7.504, 13.45], [3.33, 0.652, 12.136], [9.357, 4.074, 6.165], [6.7, 7.83, 8.631], [0.802, 9.751, 7.645], [3.934, 6.444, 10.994], [0.252, 5.694, 9.127], [4.373, 0.968, 6.067], [9.897, 6.681, 8.126], [2.63, 5.498, 6.183], [8.272, 8.508, 10.808], [3.447, 0.871, 9.068], [7.311, 1.794, 12.6], [9.275, 8.626, 14.246], [5.75, 3.21, 11.014], [8.025, 4.276, 12.103], [7.42, 2.819, 6.887], [1.883, 1.278, 8.885], [3.189, 4.021, 10.697], [0.444, 3.66, 6.077], [4.423, 2.023, 8.504], [1.805, 4.212, 6.809], [0.62, 0.262, 8.885], [6.895, 9.604, 12.742], [3.784, 10.035, 8.207], [9.432, 7.019, 6.586], [6.34, 7.835, 7.053], [4.319, 10.032, 12.808], [1.557, 6.207, 10.019], [6.95, 7.758, 10.206], [0.375, 6.553, 14.571], [8.34, 2.939, 5.479], [7.462, 1.465, 7.82], [1.886, 9.153, 15.867], [3.732, 0.551, 10.592], [4.351, 3.518, 11.726], [8.584, 5.601, 11.382], [4.116, 6.22, 12.591], [3.541, 6.37, 7.232], [8.438, 3.956, 7.563], [7.508, 0.219, 10.242], [2.795, 9.296, 5.909], [7.308, 2.938, 11.5], [5.598, 9.187, 6.489], [9.51, 10.442, 12.103], [0.24, 7.899, 6.042], [0.53, 9.871, 11.824], [7.452, 2.763, 22.512], [3.498, 0.839, 17.531], [2.046, 6.19, 20.414], [5.831, 5.899, 19.297], [7.451, 9.764, 22.513], [3.613, 1.009, 23.01], [8.564, 6.575, 18.704], [0.948, 6.258, 24.105], [7.496, 1.011, 24.47], [9.98, 6.26, 22.711], [9.979, 2.76, 22.713], [7.56, 2.61, 20.288], [2.243, 4.509, 24.481], [0.948, 2.758, 24.105], [0.896, 2.349, 17.564], [6.053, -0.186, 18.318], [8.665, 0.992, 20.947], [7.495, 4.511, 24.468], [6.203, 2.758, 24.099], [3.503, 7.669, 20.913], [8.865, 4.51, 22.997], [1.903, 2.904, 20.457], [4.483, 4.432, 18.717], [7.419, 9.881, 20.363], [-0.198, 1.009, 24.525], [2.87, 6.469, 15.922], [1.643, 4.087, 15.414], [5.056, 1.008, 24.531], [3.659, 8.471, 17.545], [6.272, 8.192, 20.309], [0.949, 9.758, 24.105], [-0.199, 4.51, 24.527], [2.202, 6.262, 22.524], [3.144, 2.848, 18.869], [10.027, 8.201, 19.028], [8.209, 4.515, 20.781], [4.593, 1.13, 19.299], [9.978, 9.758, 22.714], [7.413, 10.082, 15.736], [3.303, 1.227, 20.906], [4.726, 9.759, 22.718], [6.202, 6.258, 24.098], [2.243, 1.012, 24.482], [5.055, 8.008, 24.53], [4.589, 7.793, 19.239], [8.866, 1.009, 22.998], [0.854, 1.189, 20.161], [2.2, 2.763, 22.522], [7.453, 6.263, 22.512], [7.427, 6.387, 20.408], [0.956, 7.977, 20.488], [2.243, 8.011, 24.479], [3.615, 8.008, 23.008], [8.759, 8.012, 20.828], [10.173, 0.956, 18.348], [5.055, 4.509, 24.53], [7.495, 8.01, 24.467], [0.89, 9.709, 18.64], [1.982, 9.904, 20.378], [2.642, 2.668, 16.609], [-0.199, 8.008, 24.527], [4.726, 2.759, 22.718], [3.293, 6.161, 18.806], [6.202, 9.758, 24.1], [8.866, 8.009, 22.997], [8.809, 9.835, 18.886], [6.171, 0.932, 20.583], [0.891, 7.053, 17.884], [4.727, 6.258, 22.716], [3.613, 4.508, 23.009], [2.2, 9.765, 22.523], [3.391, 4.509, 20.867], [9.239, 6.548, 12.53], [0.867, 4.58, 20.038], [4.884, 9.87, 15.605], [9.091, 8.114, 16.867], [6.129, 9.501, 16.783], [2.206, 7.722, 16.92], [2.963, 1.266, 15.17], [1.896, 5.669, 14.735], [7.857, 5.415, 16.243], [10.016, 4.506, 17.411], [0.694, 9.824, 10.216], [5.907, 1.737, 14.546], [6.297, 7.795, 17.25], [5.004, 7.484, 13.146], [5.812, 2.99, 19.245], [7.804, 6.861, 17.065], [9.092, 9.491, 15.742], [3.222, -0.227, 16.134], [8.757, 2.386, 18.688], [3.812, 9.736, 19.666], [9.95, 0.312, 16.392], [4.275, 3.832, 16.837]]}, "run_times": ["melt and quench of 2 cells with the learned potential PET-MAD, 64 runs (166 atoms): 2,185 to 6,612 s each on 4 vCPUs (AMD EPYC, Intel Xeon).", "r²SCAN relaxation, 128 runs (166 atoms): 106 to 1,053 s each on 16 vCPUs (AMD EPYC, Intel Xeon).", "HSE06 single point, 4 runs (166 atoms): 388 to 528 s each on 16 vCPUs (AMD EPYC)."]}